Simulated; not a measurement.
{"formula": "Ga2O3", "space_group": "C2/m", "property": "point defect", "of": {"defect": "Ce on Ga's site", "site": ["Ga", "4i", 0.3413, 0, 0.1855]}, "method": {"name": "DD-RSH-CAM supercell at one k-point, with the atoms relaxed from where r²SCAN left them after a search in PBEsol, and corrected for its size, with r²SCAN's changes of energy in a larger supercell of 160 atoms", "program": "VASP 6.6.1, with our DFT code for the band gap and the permittivities, and pydefect 0.10.1 for the correction", "known_error": "Levels of a 4f shell weren't checked against measurement, but in r²SCAN Eu's lay 1.1 and 2.9 eV nearer the valence band, in two crystals, than an empirical model of spectra puts them; those tests had no larger supercell and no relaxation in the hybrid. This method failed a later check on impurities of many sorts, though it would have passed without the cases in Ge. It missed 6 of 24 measured levels, and we allowed at most a fifth. With each missed one put at a band edge, it was off by 19% of the gap on average, and a guess of mid-gap by 28%. That leaves out 82 more, which it hadn't settled or hadn't been run for. Of the 17 in hosts other than Ge it missed 3, and was off by 14%, against that guess's 25%."}, "notes": ["Only the nearest neighbours are listed, so longer bonds may be left out. An element's sites are numbered in the order in which the structure lists them.", "In our tests on nine oxides of Zn, Cd or main-group metals, DD-RSH-CAM's gap was always wider than the measured one, by 0.7 eV on average. So this gap may be too wide, and levels may lie nearer one edge or both than is given.", "The remaining notes are on the crystal's structure and ground state.", "The gap in r²SCAN is typically 20 to 30% too narrow, by our tests."], "values": {"host_band_gap_eV": 5.73, "stable_charges": [1, 0], "further_charges_may_be_stable": true, "transition_levels": [{"charges": "+1/0", "above_valence_band_eV": 4.25, "below_conduction_band_eV": 1.48}], "capture_of_a_carrier": {"charge_before": 0, "captures": "hole", "zero_phonon_line_eV": 4.25, "relaxation_energy_eV": 1.26, "mean_phonon_energy_meV": 75, "huang_rhys_factor": 16.8, "classical_barrier_to_nonradiative_capture_eV": 1.78, "emission_peak_if_radiative_eV": 2.99, "emission_width_at_300_K_eV": 0.76}}, "structure": {"cell": {"a": 12.255, "b": 3.039, "c": 5.808, "beta": 103.81}, "sites": [["Ga", "4i", 0.0905, 0, 0.2948], ["Ga", "4i", 0.3413, 0, 0.1855], ["O", "4i", 0.1642, 0, 0.6092], ["O", "4i", 0.1733, 0, 0.0635], ["O", "4i", 0.4963, 0, 0.7562]], "relaxed_in": "r²SCAN", "starting_structure": "a measured one from the Crystallography Open Database"}, "ground_state": {"method": "r²SCAN", "program": "our DFT code", "energy_above_hull_meV_per_atom": 0, "magnetic_order": "none"}, "notes_on_the_results": {"notes": ["Charges from +1 to −1 were calculated, in a supercell of 80 atoms whose images lie 9.5 Å apart. There, at one mean-value k-point, away from Γ, VASP relaxed 32 defect structures with PBEsol, and then, with r²SCAN, the best at each charge that the defect held. A relaxation stops, often at its first step in the second functional, once it is predicted to gain under 4 meV more in the first or 8 meV in the second, and that gain is counted. One that runs out of steps may have up to 50 meV left. The size correction (after Kumagai and Oba) uses a static permittivity of 10.0 to 12.4 by axis. Each of two sites of Ga had its own search through the charges. The numbers here are for the site Ga2, on which the defect costs least in r²SCAN, to within 0.05 eV, at a charge of 0.", "VASP then relaxed the perfect cell and three of the defect's structures in DD-RSH-CAM, on the same lattice. The perfect cell's atoms moved by up to 0.05 Å, which gained 0.13 eV, and the defect's structures were given the same moves beforehand. The valence-band top is the perfect cell's highest level, moved by r²SCAN's step from its k-point to the true top. The gap of 5.73 eV is DD-RSH-CAM's by our DFT code on r²SCAN's structure, plus the 0.06 eV by which relaxing widened it at the cell's k-point. DD-RSH-CAM's share of exact exchange falls from 100% at short range to 26% at long range, which is the inverse of the crystal's electronic permittivity, and is half way between at 0.3 Å.", "With r²SCAN, VASP also relaxed the states that are stable or nearly so in a larger supercell, of 160 atoms whose images lie 12.2 Å apart, and corrected them likewise. That changed their energies by −0.02 eV at +1 and −0.03 eV at 0. DD-RSH-CAM wasn't run in that cell, and its energies at those charges are given the same changes.", "As the Fermi level rises through the gap, the defect's charge goes from +1 to 0. (+1/0) lies 4.25 eV above the valence-band top and 1.48 eV below the conduction-band bottom. No negative state was found to be stable in the gap (but no starting structure put a second electron into the first one's distortion).", "Counting from the valence-band top, the study from r²SCAN's energies, in HSE06's gap of 4.2 eV, has (+1/0) at 2.26 eV. That puts (+1/0) 1.92 eV below HSE06's conduction-band bottom. That study's energy at a charge of 0 isn't plain r²SCAN's, whose self-interaction tends to spread a carrier. The trapped electron's energy is taken from its orbital, as calculated in the same structure without that carrier. Not all of that study's levels are settled.", "At a charge of +1, it has 6 O at 2.13 to 2.31 Å, where Ga had 6 O at 1.94 to 2.08 Å. At a charge of 0, with one unpaired electron and 98% of the atoms' spin on one Ce, it has 6 O at 2.22 to 2.41 Å, where Ga had 6 O at 1.94 to 2.08 Å.", "The defect's own relaxation in DD-RSH-CAM gained 0.11 eV at +1 and 0.05 eV at 0. With self-interaction taken out, the study in r²SCAN traps an electron 1.92 eV from the conduction-band bottom, at a charge of 0. Methods can differ by half an eV or more on such a carrier, even on one structure.", "At a charge of 0 the defect can capture a hole from the valence-band top, which frees 4.25 eV. The atoms then move, by 1.4 amu^½ Å in mass-weighted distance, and give 1.26 eV to phonons, so the emission peaks at 2.99 eV. Of that relaxation, 0.39 eV is the correction for the cell's size, mostly for the ions' polarisation beyond it. The motion and its forces are only those within the cell. By the forces that set off that motion, the phonons' mean energy is 75 meV, and so the Huang–Rhys factor is 17. That makes the band 0.72 eV wide at half its height in the cold, and 0.76 eV at 300 K. The two states' parabolas cross 1.8 eV up, which is the classical barrier to capture without light. Any error in DD-RSH-CAM's gap passes into these energies. Stiff modes rule the phonons' mean energy, so the Huang–Rhys factor is a lower bound. This isn't the light of a transition within Ce's own d or f shells, which wasn't calculated. This hybrid's light wasn't checked against measurement.", "Where Ce has a partly filled d or f shell, its levels are less sure, since its starting structures and spins come from semilocal functionals, and a hybrid too can misplace such a shell. Spin–orbit coupling is left out, though it is strong in the f shell of Ce. At a charge of −1 the extra electrons spread widely from each of the search's usual starting structures that settled in PBEsol, whose conduction band lies too low. So four distorted starting structures were relaxed again at a k-point where that band lies 1.18 eV higher. None gave a settled structure with those electrons localised in the gap. A DX centre isn't ruled out.", "The levels on the other site are only for information, and are from r²SCAN's energies in the first supercell, counted from HSE06's valence-band top. On Ga1 it costs 0.54 eV more in mid-gap, and has (+1/0) at 2.21 eV.", "The functionals r²SCAN, HSE06 and DD-RSH-CAM agree that this defect can turn positive (a donor level), and that it is stable at a charge of +1 and 0. A level counts here however deep it is, and needn't dope the crystal. Further charges may be stable in each. The one level that can be compared is (+1/0): HSE06 and DD-RSH-CAM put it 77% and 74% of the way up their gaps, and differ by 3% of the gap. Levels that aren't settled in r²SCAN are left out of this comparison, and the functionals may differ more on those. These results aren't independent: each hybrid starts from r²SCAN's structures and spins and tries no other charge, and r²SCAN takes HSE06's band edges.", "Across a series of dopants on Ga's site in this crystal, r²SCAN and HSE06 agree on the trend of the levels that both give as values. Among 8 dopants, 25 pairs of those levels have the same charges and lie at least 5% of the gap apart in some functional, and both put 25 of these pairs in the same order. That leaves out any level that one of them doesn't settle, on which they may agree less. On whether a dopant can turn positive, negative, both or neither anywhere in the gap, they agree for 9 of the 10 whose stable charges both give. DD-RSH-CAM has too few of those levels to be compared."]}, "run_times": {"this_property": ["Our DFT code, r²SCAN DFPT permittivity and Born charges with their ground state (10 atoms, 96 k-points, further k-points of its own for the field's response): 20 s on 4 vCPUs (AMD EPYC 9R45).", "Our DFT code, RPA@r²SCAN dielectric matrix at one q-point with its ground state (10 atoms, 6 k-points, 943 empty bands, 150 eV screening cutoff): 6 s on 16 vCPUs (AMD EPYC).", "Our DFT code, DD-RSH-CAM single point (10 atoms, 72 k-points): 25 s on 16 vCPUs (AMD EPYC).", "Our DFT code, DD-RSH-CAM's screened stand-in single point with band energies (10 atoms, 72 k-points, bands at 5 k-points): 52 s on 16 vCPUs (AMD EPYC).", "Our DFT code, r²SCAN single point (10 atoms, 96 k-points): 14 s on 4 vCPUs (Intel Xeon).", "Our DFT code, HSE06 single point with band energies (10 atoms, 72 k-points, bands at 5 k-points): 32 s on 16 vCPUs (Intel Xeon).", "Our DFT code, r²SCAN single point with band energies (10 atoms, 200 k-points, bands at 4 k-points): 5 s on 4 vCPUs (Intel Xeon).", "Our DFT code, r²SCAN DFPT Γ-point phonons, permittivity and Born charges with their ground state (10 atoms, 96 k-points, further k-points of its own for the field's response): 20 s on 16 vCPUs (Intel Xeon).", "pydefect, finite-size charge corrections, 47 runs: 1 to 4 s each on 4 vCPUs, summing to 2.1 min.", "Its runs, timed or not, include those on the perfect crystal, and the semilocal search for the defect's structures."]}}